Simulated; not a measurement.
{"film": "Mo", "face": "Mo(110)", "precursor": "MoCp2Cl2", "co_reactants": ["B2H6"], "abbreviations": {"CpH": "cyclopentadiene, C5H6", "Cp": "cyclopentadienyl, C5H5"}, "about": "A calculated cycle of thermal atomic layer deposition (ALD), in growth on one face of the film itself, so it says nothing of nucleation on another material. Its values are calculated, and use a measurement only where they say so. The precursor and the process may never have been tried, and volatility wasn't calculated. * marks an adsorbed species, (g) a gas and (s) a solid. Formulas show which atoms are joined, and no multiple bonds.", "caveat": "In rev-vdW-DF2's tests of this slab with Cl, CO and an adatom, a finer k-mesh than the energies' moved an energy of adsorption by up to 0.03 eV (1.5%), a wider cell (where the site was the same) by 0.02 eV (0.8%), and more held layers by 0.02 eV (0.9%), where the percentages are of those energies' mean size. ", "series": ["Thermal ALD on Mo(110) with B2H6, in which the metal's precursor changes", "Thermal ALD on Mo(110) from MoCp2Cl2, in which the co-reactant changes", "Thermal ALD from MoCp2Cl2 and B2H6, in which the film or its face changes"], "conditions": "MoCp2Cl2 at 10 Pa for 2 s, then B2H6 at 100 Pa for 10 s, each followed by 5 s in vacuum. Single BH3 units are in equilibrium with larger molecules, which are taken to land as such units with no barrier.", "method": {"slab": "The slab was cut from the crystal at rev-vdW-DF2's lattice (a = 3.149 Å), and is 6.7 Å thick, with its lowest 50% of atoms held.", "dft": "Plane-wave PAW DFT in our DFT code. Each adsorbed fragment and each step was calculated alone on a slab about 11 to 14 Å wide. Learned potentials proposed poses and paths, and rev-vdW-DF2 gave the structures and the adsorbates' harmonic vibrations. r²SCAN+rVV10, optB88-vdW and RPBE are single points on those. optB88-vdW is close kin to rev-vdW-DF2, so their agreement shows little. RPBE has no dispersion, and can leave a molecule unbound on those structures, which acts as a false barrier to its landing, so its kinetics means little for bulky precursors.", "network": "The steps were listed by rule: the loss of each ligand, the scissions of small fragments, chosen transfers of H and of ligands, and the ways to volatile products. A step outside that list may be faster. A metal complex or silane that any of our cycles doses is taken only in the pose in which it lands, even where a step makes it on the face. Some have a form that is lower by 0.2 to about 2 eV, so such a step can be far too slow. A larger ligand breaks down only by the one or two routes that a rough search with the learned potential PET-MAD found easiest, and takes H in one order. That choice matters: for one Ru precursor, adding other cycles' carbon fragments cut the growth 7 to 600 times, and the precursor's own deposition thousands of times.", "rates": "Harmonic transition-state theory, on the adsorbates' own modes less a saddle's lowest, with those under 50 cm⁻¹ raised to that, and ideal gases with their full entropy. There's no tunnelling, and equivalent paths count once. Diffusion and a molecule's landing in its adsorbed state are assumed to have no barrier. An atom joins or leaves a solid, with no barrier, as a bare adatom. On a flat face a lone one usually lies well above the solid, so the last ligand may leave more easily at a real step or island. A metal atom can also do so with one of the face's O, as at a kink, and in a further run with one halogen. Either can give etching, which may or may not be real. Where DFT's layers of a compound film's own elements, or of Al or Zn, gather into islands, atoms also pass straight between those and the solids, which can speed etching as well as growth, though a step's values are a lone adatom's. Other atoms first have to leave theirs.", "simulation": "Our own mean-field rate equations, with 15 sites a nm² and nothing fitted to measurements, ran from the clean face for up to 100 cycles. Residues can go on building up for thousands, so even a growth that isn't marked as still changing may later fall, or stop. By-products never return, one with a metal, Si or B but no C or H leaves no faster than its vapour pressure in that functional allows (where it isn't also a reactant, and the calculated solids and 100 Pa of O2 can make it up; RPBE's is often many powers of ten above the others', and can give false etching), and the face keeps its structure. In a cycle, residues stay on top and block the face, and a solid that their chemical potentials favour is only noted. The precursor was also run by itself, on the steps that all its cycles on this face share, and once more with its metal's carbides, nitrides, oxides and phosphides free to grow and one atomic layer of the film within reach. Any carbon of its own can also become graphite, with no barrier, in a third such run, and in no other. In those three its own O, and its N except on a nitride, are crowded as its other fragments are. No other solid has a surface of its own, so the model can miss the growth of an oxide that ends a real window. The cycles ended sooner only where they repeated exactly, or were very slow to integrate. Any others are marked as still changing if their deposit varied by over 5% plus 0.005 atoms a nm² in the last 30, unless they swing. A swing's mean can depend on the time steps. Si or B that nothing takes up stays adsorbed, so its dose limits itself by assumption. Bare foreign adatoms that are under 1e-20 a site name no solid, unless the face also holds islands of them, or bare carbon chains.", "crowding": "A fragment's binding weakens as in DFT's layers of it, or of one with the same two or more atoms other than H, and steeply beyond the densest, which a small cell can make too sharp for a large ligand. Any other, and NH3, is raised by the layer's spreading pressure times its van der Waals footprint, and if it's volatile by at most its binding. Any attraction in DFT's layers is left out, unless single atoms gather into islands. A gas with a calculated vapour pressure counts as volatile above 1e-4 Pa, a sharp switch that can itself start or stop the growth. Only this cycle's own layers lend their curves, so another cycle on this face may crowd the same fragment differently. A molecule that may lie on top of the layer takes almost no room, so one that evaporates slowly can pile up past a layer. A metal complex's saddle is raised as its reactants are, and any other by the mean of its two sides. There are no hydrogen bonds between unlike species, so NH3 and H2O are hindered too much. In 5678 of our rev-vdW-DF2 calculations of a fragment or a saddle in a layer of another, made after this rule was chosen, the mean rise was 0.52 eV, and 0.80 eV by this rule, whose mean error was 0.50 eV (77% of the rises' mean size). 40% of those layers were of O, CO, Cl or F, and 75% on pure metals. A full layer can jam, since a step's products need their whole size in it, which can give a false lack of growth. Growth can be very sensitive to those sizes: making one residue 7% smaller cut one cycle's a hundredfold, and giving fragments that differ only in H their own sizes, in place of one, moved some onsets by over 200 K, in several functionals alike. The model also assumes that H crowds only H, that bare metal atoms crowd only each other, that a co-reactant's own O, N, halogen, Si, B, Al or Zn species crowd only each other (but for O beside a halide or oxide precursor), and that all the rest crowd each other. In DFT's layers those groups do crowd each other. The assumption stands in for a real layer's defects and for reactions on top of it, so the groups' amounts can add up to more than a real face holds. One further run has a single group. Where a layer was calculated in two cells, and its lone fragment binds more strongly in the wider one than in the narrower, that gain is left out, as is any smaller repulsion. B with one or two H or halogens and no layer of its own is assumed to be crowded as B is, since by its footprint a full layer of B could never leave."}, "checks_against_measurements": ["This model missed our pass mark against published processes (70% of each outcome right, and temperatures within 50 K, better than guessing their median and 75% in order). So did an earlier version, whose cases guided its changes. It ran at its own doses, on flat faces, and is fitted to no case, but wasn't built blind to any. Growth counted, self-limited or not, at any temperature that the paper tried, unless one foreign solid stayed favoured. The figures are rev-vdW-DF2's. Its new cases are too few for a pass. Of 6 processes that grew the metal, it grew it in 3, but all of those are just old cases with one more dose. In 6 that grew an oxide or a nitride, it grew no metal, but nothing else either. For 7 precursors, its temperatures of decomposition were a mean 219 K from the published ones (42% of the absolute temperature; +162 K with its sign), or 120 K (23%; +40 K) if their carbon can become graphite, against 85 K for guessing their median. Many of the published ones are only upper bounds, and one is disputed. On the old cases, which are no test of the changes, it grew the metal in 19 of the 24 that did (RPBE in 4, and rev-vdW-DF2 in 2 if every adsorbate crowds every other), and wrongly in 3 of the 11 that didn't. It was off by 78 K (16%; +58 K) in 18 lowest reported temperatures of growth, against 47 K for guessing, and by 267 K (50%; +255 K) in 8 of decomposition, or 126 K (24%; +37 K) with graphite, against 86 K. Temperatures outside 50 to 650 °C count as those ends, and without graphite 9 of the 15 precursors didn't decompose below 650 °C. Most of the processes that grew the metal burn the ligands of Ru, Rh or Ir, and none confirms the model's growth from a chloride, or of a silicide or an aluminide.", "Against the tabulated enthalpies of 26 whole reactions of 12 precursors (halides, carbonyls and RuO₄), for each molecule of precursor, the mean absolute error was 1.57 eV (47% of the mean size) in rev-vdW-DF2, 1.59 (47%) in r²SCAN+rVV10, 1.94 (57%) in optB88-vdW and 1.76 (52%) in RPBE. Every one was too far uphill in every method, so the methods' spread doesn't show this error. VASP repeated three of them in all but RPBE, and was a further 0.05 to 0.36 eV uphill (2% to 13% of the error). In rev-vdW-DF2, 93 differences between them of over 0.3 eV (5.1 on average) were 15% off, and 95% had the right sign. So rev-vdW-DF2 missed our pass mark (0.5 eV and 15%). For 3 that burn two precursors' ligands, the mean absolute error was 5.53 eV (8.9% of the mean size) in rev-vdW-DF2, 4.46 (7.1%) in r²SCAN+rVV10, 5.67 (9.1%) in optB88-vdW and 4.88 (7.8%) in RPBE. So rev-vdW-DF2 missed our pass mark (the same).", "Against 15 barriers of small molecules on Ru, Rh, Ir and NiAl, derived from measurements (three are those of functionals that match molecular beams, one of them RPBE), the mean absolute error was 0.41 eV (46% of the mean size) in rev-vdW-DF2, 0.50 (55%) in r²SCAN+rVV10, 0.35 (39%) in optB88-vdW and 0.16 (18%) in RPBE. On average rev-vdW-DF2 put the 7 from the gas 0.56 eV (77%) too low, the 5 splittings on the surface 0.29 eV (31%) too low and the 3 recombinations 0.28 eV (22%) too high. In rev-vdW-DF2, 29 differences between them of over 0.2 eV (0.87 on average) were 58% off, and 86% had the right sign. So rev-vdW-DF2 missed our pass mark (0.2 eV and 25%, with differences under 50% off and 85% right in sign). RPBE met it. Trends between faces are barely tested. No measured case had a halogen, a precursor or a large ligand, or was on Mo or a silicide.", "Against 9 binding energies of H, O and small molecules on Ru, Rh and Ir, derived from measurements, the mean absolute error was 0.33 eV (29% of the mean size) in rev-vdW-DF2, 0.49 (43%) in r²SCAN+rVV10, 0.33 (29%) in optB88-vdW and 0.29 (25%) in RPBE. In rev-vdW-DF2, all of them were too strong. RPBE's error is mostly that of NH₃ and two alkanes, which it binds too weakly or not at all. In rev-vdW-DF2, 7 differences between them of over 0.2 eV (0.61 on average) were 25% off, and 100% had the right sign. So rev-vdW-DF2 missed our pass mark (0.2 eV and 25%, with differences under 50% off and 85% right in sign). Trends between faces are barely tested. No measured case had a halogen, a precursor or a large ligand, or was on Mo or a compound."], "this_network": {"fragments": 72, "steps": {"with a saddle": 88, "with no saddle on their lowest proposed path": 3, "with an estimated top": 8, "dropped, since a fragment of theirs falls apart by itself": 1, "left out for want of a value": 2}, "layers": 11, "left_out": ["MoCl* + H* → Mo* + HCl*", "BH3* + Cl* → BH2* + HCl*"]}, "how_steps_are_given": "Each functional's list is the reaction energy and the barrier (electronic, in eV), and log10 of the rate constant per second at 200, 300 and 400 °C. All are for the bare face, and count from reactants that lie apart, so crowding changes them. A rate is the constant times each reactant's coverage, and a landing's is for one site at its dose's pressure. The bonds and the prefactor are rev-vdW-DF2's, and the prefactor goes with the electronic barrier at 300 °C. The lists of fastest steps rank only scissions, chosen transfers and desorption, and not additions or most other reverse steps, which may be faster.", "cycle": {"simulation": "rev-vdW-DF2's at 400 °C", "outcome": "no growth of Mo, with solid B favoured", "route": "A closed route for one unit of film, which doesn't run at any useful rate. It's pieced together from the commonest steps in any of that simulation's cycles, with a preference for taking up a co-reactant and for ordinary by-products.", "net": {"reaction": "MoCp2Cl2(g) + 2/3 BH3(g) → Mo(s) + 2 CpH(g) + 2/3 BCl3(g)", "electronic energy, and free energy at 200, 300 and 400 °C with each gas at 1 bar, in eV": {"rev-vdW-DF2": [-0.41, -1.3, -1.48, -1.65], "r²SCAN+rVV10": [-0.24, -1.13, -1.32, -1.49], "optB88-vdW": [-0.29, -1.18, -1.36, -1.53], "RPBE": [-0.98, -1.87, -2.05, -2.23]}, "agreement": "The functionals agree on the sign at 300 °C, where they differ by up to 0.73 eV, or 47% of its mean size.", "by_other_methods": {"about": "Enthalpy at 298 K, partly from measurement. The gases and the solid's free atoms are in each method, in Gaussians, with rev-vdW-DF2's vibrations. The atoms condense by their elements' measured enthalpies of sublimation (CRC Handbook, 2000), and a compound forms from its elements in rev-vdW-DF2. It has no spin–orbit coupling, whose lowering of a heavy atom would put deposition further downhill. No rate or simulation uses it. Against the tabulated enthalpies of 12 reductions of gaseous halides and oxides by H₂, the mean absolute error was 0.46 eV (20% of the mean size) in ωB97M-V, 0.55 (23%) in ωB97M(2) and 0.35 (15%) in CCSD(T). So ωB97M-V missed our pass mark (0.5 eV and 15%). On the 26 reactions by which the slabs' methods were checked, the mean absolute error was 0.72 eV (21% of the mean size) in ωB97M-V, 0.85 (25%) in ωB97M(2) and 0.32 (9.4%) in CCSD(T). On the 3 that burn ligands, the mean absolute error was 1.68 eV (2.7% of the mean size) in ωB97M-V, 1.68 (2.7%) in ωB97M(2) and 0.32 (2.1%) in CCSD(T) (on the 1 that gave a value). No scored case had Rh or Ir.", "enthalpy_at_25_°C_eV": {"CCSD(T)": -0.72, "ωB97M-V": -1.08, "ωB97M(2)": -0.32}}}, "doses": [{"dose": "MoCp2Cl2", "sum": "MoCp2Cl2(g) + 2 H* → Mo(s) + 2 CpH(g) + 2 Cl*", "steps": [{"step": "MoCp2Cl2(g) → MoCp2Cl2*", "rev-vdW-DF2": [-3.28, 0.0, 3.7, 3.6, 3.6], "r²SCAN+rVV10": [-3.61, 0.0, 3.7, 3.6, 3.6], "optB88-vdW": [-3.09, 0.0, 3.7, 3.6, 3.6], "RPBE": [-0.93, 0.0, 3.7, 3.6, 3.6]}, {"step": "MoCp2Cl2* → MoCp2* + 2 Cl*, with no saddle by assumption", "note": "Many starts of MoCp2Cl2* fell apart as they relaxed on the learned potential PET-MAD, so the simulation lets it split and rejoin with no saddle, beside any path that has one. DFT didn't test that.", "reaction_energy_eV": {"rev-vdW-DF2": -3.55, "r²SCAN+rVV10": -3.77, "optB88-vdW": -3.45, "RPBE": -3.28}}, {"step": "MoCp2* → Mo(Cp)* + (Cp)*", "rev-vdW-DF2": [-0.1, 0.43, 8.1, 9.0, 9.7], "r²SCAN+rVV10": [-0.09, 0.48, 7.5, 8.6, 9.3], "optB88-vdW": [-0.06, 0.29, 9.6, 10.3, 10.8], "RPBE": [0.15, 0.16, 11.0, 11.4, 11.8], "bonds_at_the_saddle": "Mo–C 3.42 Å", "log10_prefactor": 12.8}, {"step": "Mo(Cp)* → Mo* + (Cp)*", "rev-vdW-DF2": [-0.03, 0.15, 11.0, 11.3, 11.5], "r²SCAN+rVV10": [-0.05, 0.18, 10.7, 11.1, 11.3], "optB88-vdW": [-0.07, 0.11, 11.4, 11.7, 11.9], "RPBE": [-0.12, 0.11, 11.4, 11.6, 11.8], "bonds_at_the_saddle": "Mo–C 3.27 Å", "log10_prefactor": 12.6}, {"step": "(Cp)* + H* → CpH*", "times": "2", "rev-vdW-DF2": [0.68, 0.93, 3.5, 5.2, 6.4], "r²SCAN+rVV10": [0.73, 0.98, 2.9, 4.7, 6.0], "optB88-vdW": [0.66, 0.98, 3.0, 4.7, 6.0], "RPBE": [0.63, 0.95, 3.3, 5.0, 6.2], "bonds_at_the_saddle": "C–H 1.48 Å", "log10_prefactor": 13.3}, {"step": "CpH* → CpH(g)", "times": "2", "rev-vdW-DF2": [2.52, 2.52, -8.9, -4.2, -0.9], "r²SCAN+rVV10": [2.81, 2.81, -12.0, -6.7, -3.1], "optB88-vdW": [2.36, 2.36, -7.2, -2.8, 0.3], "RPBE": [1.12, 1.12, 6.1, 8.1, 9.6], "log10_prefactor": 18.0}, {"step": "Mo* → Mo(s)", "reaction_energy_eV": {"rev-vdW-DF2": -1.12, "r²SCAN+rVV10": -1.18, "optB88-vdW": -1.03, "RPBE": -0.99}}]}, {"dose": "B2H6", "sum": "2/3 BH3(g) + 2 Cl* → 2/3 BCl3(g) + 2 H*", "steps": [{"step": "BH3(g) → BH3*", "times": "2/3", "rev-vdW-DF2": [-2.97, 0.0, 0.8, 2.4, 3.6], "r²SCAN+rVV10": [-3.18, 0.0, 0.1, 1.9, 3.2], "optB88-vdW": [-2.81, 0.0, 1.4, 2.9, 4.0], "RPBE": [-2.44, 0.0, 1.3, 2.9, 4.0]}, {"step": "BH3* → BH2* + H*", "times": "2/3", "rev-vdW-DF2": [-0.2, 0.4, 10.1, 10.7, 11.2], "r²SCAN+rVV10": [-0.29, 0.36, 10.5, 11.1, 11.5], "optB88-vdW": [-0.17, 0.42, 9.8, 10.5, 11.0], "RPBE": [-0.19, 0.35, 10.6, 11.1, 11.5], "bonds_at_the_saddle": "B–H 1.78 Å", "log10_prefactor": 14.2}, {"step": "BH2* → BH* + H*", "times": "2/3", "rev-vdW-DF2": [0.1, 0.41, 9.3, 10.0, 10.5], "r²SCAN+rVV10": [0.04, 0.4, 9.4, 10.1, 10.5], "optB88-vdW": [0.12, 0.42, 9.2, 9.9, 10.4], "RPBE": [0.12, 0.38, 9.6, 10.3, 10.7], "bonds_at_the_saddle": "B–H 1.79 Å", "log10_prefactor": 13.6}, {"step": "BH* → B* + H*", "times": "2/3", "rev-vdW-DF2": [-0.02, 0.42, 8.9, 9.6, 10.1], "r²SCAN+rVV10": [-0.08, 0.39, 9.2, 9.9, 10.3], "optB88-vdW": [0.0, 0.47, 8.4, 9.2, 9.7], "RPBE": [0.01, 0.44, 8.7, 9.4, 9.9], "bonds_at_the_saddle": "B–H 1.79 Å", "log10_prefactor": 13.3}, {"step": "Cl* + B* → BCl*", "times": "2/3", "rev-vdW-DF2": [0.71, 1.08, 1.5, 3.5, 4.9], "r²SCAN+rVV10": [0.87, 1.18, 0.4, 2.6, 4.2], "optB88-vdW": [0.68, 1.11, 1.2, 3.3, 4.7], "RPBE": [0.43, 1.07, 1.7, 3.6, 5.0], "bonds_at_the_saddle": "B–Cl 2.20 Å", "log10_prefactor": 13.0}, {"step": "BCl* + Cl* → BCl2*", "times": "2/3", "rev-vdW-DF2": [1.14, 1.2, -0.2, 2.0, 3.5], "r²SCAN+rVV10": [1.24, 1.3, -1.3, 1.1, 2.8], "optB88-vdW": [1.17, 1.22, -0.5, 1.8, 3.4], "RPBE": [1.27, 1.33, -1.6, 0.9, 2.6], "bonds_at_the_saddle": "B–Cl 2.18 Å", "log10_prefactor": 12.5}, {"step": "BCl2* + Cl* → BCl3*", "times": "2/3", "rev-vdW-DF2": [0.98, 1.06, 1.7, 3.7, 5.1], "r²SCAN+rVV10": [1.07, 1.15, 0.8, 2.9, 4.4], "optB88-vdW": [0.96, 1.04, 2.0, 3.9, 5.2], "RPBE": [0.86, 0.97, 2.7, 4.5, 5.8], "bonds_at_the_saddle": "Cl–B 2.14 Å", "log10_prefactor": 13.0}, {"step": "BCl3* → BCl3(g)", "times": "2/3", "rev-vdW-DF2": [2.15, 2.15, -5.8, -1.9, 0.7], "r²SCAN+rVV10": [2.38, 2.38, -8.2, -4.0, -1.0], "optB88-vdW": [2.1, 2.1, -5.2, -1.5, 1.1], "RPBE": [0.96, 0.96, 6.9, 8.5, 9.6], "log10_prefactor": 17.0}]}]}, "competing_reactions": {"fastest_steps_of_each_reactant_and_ligand": {"MoCp2Cl2*": [{"step": "MoCp2Cl2* → Mo(cyclo[CCHCHCHCH])CpCl2* + H*", "note": "In DFT further bonds parted beyond its top.", "rev-vdW-DF2": [-3.82, 0.02, 13.0, 13.1, 13.1], "r²SCAN+rVV10": [-4.05, 0.02, 13.0, 13.1, 13.1], "optB88-vdW": [-3.72, 0.03, 13.0, 13.0, 13.0], "RPBE": [-3.12, 0.03, 13.0, 13.0, 13.0], "bonds_at_the_saddle": "C–H 1.42 Å", "log10_prefactor": 13.2}, {"step": "MoCp2Cl2* → MoCp2* + 2 Cl*, with no saddle by assumption", "values": "as above"}, {"step": "MoCp2Cl2* → MoCpCl2* + (Cp)*", "note": "Its top isn't a converged saddle, but is held where a learned potential's was. In DFT further bonds parted beyond its top.", "rev-vdW-DF2": [-2.91, 0.1, 11.6, 11.8, 12.0], "r²SCAN+rVV10": [-3.16, 0.11, 11.6, 11.8, 11.9], "optB88-vdW": [-2.91, 0.08, 11.9, 12.0, 12.2], "RPBE": [-2.74, 0.1, 11.7, 11.9, 12.0], "log10_prefactor": 12.7}, {"step": "MoCp2Cl2* → MoCp2Cl2(g)", "rev-vdW-DF2": [3.28, 3.28, -18.5, -12.2, -7.8], "r²SCAN+rVV10": [3.61, 3.61, -22.1, -15.1, -10.3], "optB88-vdW": [3.09, 3.09, -16.6, -10.6, -6.4], "RPBE": [0.93, 0.93, 6.5, 8.5, 9.8], "log10_prefactor": 16.6}], "BH3*": [{"step": "BH3* → BH2* + H*", "values": "as above"}, {"step": "BH3* → BH3(g)", "rev-vdW-DF2": [2.97, 2.97, -14.5, -9.0, -5.2], "r²SCAN+rVV10": [3.18, 3.18, -16.7, -10.9, -6.8], "optB88-vdW": [2.81, 2.81, -12.8, -7.6, -4.0], "RPBE": [2.44, 2.44, -8.8, -4.4, -1.3], "log10_prefactor": 17.1}], "(Cp)*": [{"step": "(Cp)* → CHCHCHCHCH*", "rev-vdW-DF2": [-0.53, 0.63, 6.7, 7.8, 8.6], "r²SCAN+rVV10": [-0.61, 0.65, 6.6, 7.7, 8.5], "optB88-vdW": [-0.52, 0.66, 6.4, 7.6, 8.4], "RPBE": [-0.46, 0.69, 6.2, 7.4, 8.2], "bonds_at_the_saddle": "C–C 2.00 Å", "log10_prefactor": 13.4}, {"step": "(Cp)* → cyclo[CCHCHCHCH]* + H*", "rev-vdW-DF2": [-0.31, 0.75, 6.2, 7.3, 8.2], "r²SCAN+rVV10": [-0.41, 0.75, 6.2, 7.4, 8.2], "optB88-vdW": [-0.29, 0.8, 5.7, 6.9, 7.8], "RPBE": [-0.27, 0.78, 5.9, 7.1, 8.0], "bonds_at_the_saddle": "C–H 1.51 Å", "log10_prefactor": 14.0}]}, "the_precursor_alone": {"about": "One dose and purge of the precursor on the clean face at 400 °C, in rev-vdW-DF2's simulation.", "gases_given_off_less_taken_up_per_nm2": {"H2(g)": 5.6, "MoCp2Cl2(g)": -1.1}, "left_on_each_nm2": {"C2*": 5.2, "Cl*": 2.2, "C*": 0.76}, "one_of_its_routes": "MoCp2Cl2(g) → Mo(s) + 5 H2(g) + 5 C2* + 2 Cl*", "steps": [{"step": "MoCp2Cl2(g) → MoCp2Cl2*", "values": "as above"}, {"step": "MoCp2Cl2* → MoCp2* + 2 Cl*, with no saddle by assumption", "values": "as above"}, {"step": "MoCp2* → Mo(Cp)* + (Cp)*", "values": "as above"}, {"step": "Mo(Cp)* → Mo* + (Cp)*", "values": "as above"}, {"step": "(Cp)* → CHCHCHCHCH*", "times": "2", "values": "as above"}, {"step": "CHCHCHCHCH* → CHCHCCHCH* + H*", "times": "2", "rev-vdW-DF2": [-0.44, 0.43, 10.5, 11.0, 11.4], "r²SCAN+rVV10": [-0.53, 0.4, 10.7, 11.2, 11.6], "optB88-vdW": [-0.42, 0.48, 9.9, 10.5, 11.0], "RPBE": [-0.38, 0.49, 9.8, 10.5, 10.9], "bonds_at_the_saddle": "C–H 1.54 Å", "log10_prefactor": 14.8}, {"step": "CHCHCCHCH* → CHCHCCH* + CH*", "times": "2", "rev-vdW-DF2": [-0.7, 0.56, 7.8, 8.7, 9.4], "r²SCAN+rVV10": [-0.83, 0.51, 8.3, 9.2, 9.8], "optB88-vdW": [-0.64, 0.67, 6.5, 7.7, 8.6], "RPBE": [-0.72, 0.61, 7.2, 8.2, 9.0], "bonds_at_the_saddle": "C–C 1.90 Å", "log10_prefactor": 13.6}, {"step": "CHCHCCH* → C2H2* + CHC*", "times": "2", "rev-vdW-DF2": [-0.95, 0.41, 8.9, 9.6, 10.1], "r²SCAN+rVV10": [-1.09, 0.4, 9.0, 9.7, 10.2], "optB88-vdW": [-0.95, 0.46, 8.4, 9.2, 9.8], "RPBE": [-0.97, 0.46, 8.4, 9.2, 9.8], "bonds_at_the_saddle": "C–C 1.85 Å", "log10_prefactor": 13.2}, {"step": "C2H2* → CHC* + H*", "times": "2", "rev-vdW-DF2": [-0.03, 1.07, 3.5, 5.3, 6.5], "r²SCAN+rVV10": [-0.08, 1.12, 3.0, 4.8, 6.1], "optB88-vdW": [-0.01, 1.1, 3.2, 5.0, 6.3], "RPBE": [0.01, 1.12, 3.0, 4.9, 6.2], "bonds_at_the_saddle": "C–H 1.69 Å", "log10_prefactor": 14.7}, {"step": "CHC* → C2* + H*", "times": "4", "rev-vdW-DF2": [-0.15, 1.0, 3.8, 5.5, 6.6], "r²SCAN+rVV10": [-0.21, 1.02, 3.6, 5.3, 6.5], "optB88-vdW": [-0.14, 1.05, 3.3, 5.1, 6.3], "RPBE": [-0.1, 1.05, 3.3, 5.0, 6.3], "bonds_at_the_saddle": "C–H 1.39 Å", "log10_prefactor": 14.3}, {"step": "CH* → C* + H*", "times": "2", "rev-vdW-DF2": [-0.01, 1.11, 2.3, 4.2, 5.5], "r²SCAN+rVV10": [-0.03, 1.18, 1.5, 3.5, 4.9], "optB88-vdW": [0.04, 1.17, 1.6, 3.6, 5.0], "RPBE": [0.16, 1.24, 0.9, 3.0, 4.5], "bonds_at_the_saddle": "C–H 1.53 Å", "log10_prefactor": 13.9}, {"step": "2 C* → C2*", "rev-vdW-DF2": [-0.13, 1.65, -4.3, -1.3, 0.9], "r²SCAN+rVV10": [-0.1, 1.72, -5.0, -1.9, 0.4], "optB88-vdW": [-0.21, 1.57, -3.5, -0.6, 1.4], "RPBE": [-0.35, 1.39, -1.5, 1.1, 2.8], "bonds_at_the_saddle": "C–C 2.06 Å", "log10_prefactor": 13.2}, {"step": "2 H* → H2*, with no saddle by assumption", "times": "5", "note": "Many starts of H2* fell apart as they relaxed on the learned potential PET-MAD, so the simulation lets it split and rejoin with no saddle, beside any path that has one. DFT didn't test that.", "reaction_energy_eV": {"rev-vdW-DF2": 1.01, "r²SCAN+rVV10": 1.13, "optB88-vdW": 0.99, "RPBE": 0.95}}, {"step": "H2* → H2(g)", "times": "5", "rev-vdW-DF2": [0.4, 0.4, 10.5, 11.1, 11.6], "r²SCAN+rVV10": [0.49, 0.49, 9.5, 10.3, 10.9], "optB88-vdW": [0.35, 0.35, 11.0, 11.6, 11.9], "RPBE": [0.21, 0.21, 12.6, 12.8, 13.0], "log10_prefactor": 14.7}, {"step": "Mo* → Mo(s)", "values": "as above"}]}, "by_thermodynamics": {"about": "Each reactant's most favourable overall reaction by itself or with the film, whatever its rate, among the calculated solids and this network's gases, by rev-vdW-DF2's free energy at 300 °C.", "MoCp2Cl2": {"reaction": "20 Mo(s) + MoCp2Cl2(g) → MoCl2(s) + 10 Mo2C(s) + 5 H2(g)", "electronic energy, and free energy at 200, 300 and 400 °C with each gas at 1 bar, in eV": {"rev-vdW-DF2": [-7.6, -10.96, -11.37, -11.82], "r²SCAN+rVV10": [-6.67, -10.02, -10.44, -10.88], "optB88-vdW": [-7.22, -10.58, -10.99, -11.44], "RPBE": [-4.58, -7.94, -8.35, -8.8]}, "agreement": "The functionals agree on the sign at 300 °C, where they differ by up to 3.02 eV, or 29% of its mean size."}, "B2H6": {"reaction": "2 Mo(s) + B2H6(g) → 2 MoB(s) + 3 H2(g)", "electronic energy, and free energy at 200, 300 and 400 °C with each gas at 1 bar, in eV": {"rev-vdW-DF2": [-2.15, -3.48, -3.68, -3.89], "r²SCAN+rVV10": [-2.09, -3.41, -3.61, -3.82], "optB88-vdW": [-1.77, -3.1, -3.3, -3.51], "RPBE": [-1.76, -3.09, -3.29, -3.5]}, "agreement": "The functionals agree on the sign at 300 °C, where they differ by up to 0.39 eV, or 11% of its mean size."}}, "decomposition_in_the_gas": {"method": "Single points in Gaussian bases in our DFT code, on PBE0-D3(BJ) structures, for the single steps that a search with the learned potential OrbMol-v2 found likeliest. Saddles have transition-state theory's rates, and bonds that break without one a ceiling, from rejoining at every collision. The rates are for 10 Pa of the vapour in 100 Pa of N2, and are forward ones alone, so less is lost where the products rejoin. Surfaces, chains and routes of several steps aren't counted, and can be far faster. Against 5 measured rates of silanes' and aluminium alkyls' eliminations at high pressure, the rates were off by a mean factor of 18.1 in ωB97M-V, 19.8 in PBE0-D3(BJ) and 86.0 in r²SCAN-D4. As free-energy barriers, in ωB97M-V, 8 differences between them of over 0.2 eV (0.68 on average) were 29% off, and 100% had the right sign. So ωB97M-V missed our pass mark (tenfold, with differences under 50% off and 85% right in sign). No transition metal's rate was checked, nor the slowing at low pressure. These rates aren't in the simulation.", "MoCp2Cl2": {"fastest_at_400_°C": "MoCp2Cl2 → MoCpCl2 + Cp", "doubts": ["Some of these results are doubtful; see the notes after them."], "log10 of a ceiling on the calculated channels' forward rate per second at 200, 300 and 400 °C": {"ωB97M-V": [-5.4, -0.6, 2.7], "PBE0-D3(BJ)": [-4.4, 0.2, 3.4], "r²SCAN-D4": [-3.2, 1.2, 4.1], "ωB97M(2)": [-11.5, -5.7, -1.6], "CCSD(T)": [-9.3, -3.8, 0.0]}, "notes_on_the_results": {"doubts": ["The fastest channel, MoCp2Cl2 → MoCpCl2 + Cp, needs a change of spin, so its real rate may be lower by many powers of ten.", "ωB97M-V's energy of MoCp2Cl2 → MoCpCl2 + Cp is 35 kJ/mol below CCSD(T)'s 307 (both electronic), so the main value is unsure.", "The energy of MoCp2Cl2 → MoCpCl2 + Cp by ωB97M(2) lies 56 kJ/mol outside the other functionals' 252 to 272 (all electronic). Either side may be wrong."]}}, "B2H6": {"fastest_at_400_°C": "BH3 → BH + H2", "doubts": ["These are the rates of the route through single BH3 alone, and neither the vapour's rate nor a ceiling on it: at 300 °C it's mostly oligomers, which may decompose far faster by themselves.", "The splitting of B2H6 isn't counted as decomposition. In ωB97M-V, under 0.1% of the formula units in 10 Pa are single BH3 at 100 °C, and 12.3% at 400 °C. The total lacks their reactions with each other, and the oligomers' own channels."], "log10 of the calculated channels' forward rate per second at 200, 300 and 400 °C": {"ωB97M-V": [-31.9, -23.5, -17.6], "PBE0-D3(BJ)": [-34.6, -25.7, -19.4], "r²SCAN-D4": [-33.9, -25.1, -19.0], "ωB97M(2)": [-32.9, -24.3, -18.2], "CCSD(T)": [-30.6, -22.4, -16.6]}}}}, "simulated_growth": {"about": "Simulated every 25 °C. Growth is the metal's atoms a nm² in the last cycle, and counts from 0.15. It's unlimited, as in chemical vapour deposition, if it's over 30 or if a dose of the precursor by itself still deposits over a quarter as much after 200 to 1,900 s of it, on the shared steps, which lack any traps or routes that this cycle's add. That deposit may then still be changing, by tenfold or more. What one reactant deposits otherwise is named at about that share, and etching is a net loss of the metal. Such rates assume an endless supply of gas. Self-limited growth needn't be saturated, since the cycle may clear the residues that stop a reactant by itself. A window is where growth is self-limited, the metal's share of the deposit is within 9 at.% of the film's, the precursor doesn't go on depositing with its residues, and no foreign solid is named. One is named only if it's favoured at the end of every dose (in unlimited growth, of the precursor's), among the elements and the incomplete set of compounds, nearly all binary, that were calculated. The face also has to hold over one atom a nm² of each of its foreign elements, even if only in whole ligands, so a solid may be favoured within a window too. Of several, the one that gains most for each of its atoms is named, though another may be more stable. All four functionals put every checked deposition from a halide, a carbonyl or RuO4 too far uphill, by about half of its enthalpy's mean size, so a lack of growth, or etching, may be false even where they agree.", "doubt": "As the precursor lands, a ligand already lets go of much of its hold on the metal, so its binding includes that, and its first barriers aren't those of the whole molecule. Whether a search finds such a form is partly chance, and can make similar precursors' binding differ by over 2 eV. The precursor's carbon has no sink in the model's main runs, so any that stays shuts the face, and limits the growth by assumption. A lack of deposition by the precursor alone, or a window's upper end, is therefore no sign that it's stable. In the other limit, if its carbon can also become graphite with no barrier, which may be too easy, the precursor alone first goes on depositing at 400 °C in rev-vdW-DF2. Only bare C atoms and chains become graphite, so any other fragments can jam the face, and delay that by over 100 K.", "rev-vdW-DF2": {"outcomes": {"50 to 100 °C": "no growth of Mo, with solid MoB2 favoured", "125 °C": "no growth of Mo, with solid B13C2 favoured", "150 to 650 °C": "no growth of Mo, with solid B favoured"}, "°C": [100, 150, 200, 250, 300, 350, 400], "Mo in a cycle": [0, 0, 0, 0, 0, 0, 0], "Mo from the precursor alone, with no sink for its carbon": [0, 0, 0, 0, 0, 0, 0], "Mo from the precursor alone, if its residues can form solids, and its carbon graphite, with no barrier": [0, 0.0066, 0.015, 0, 0.0098, 0.058, 0.26], "C left in broken ligands by its first dose": [11, 12, 12, 12, 12, 11, 11], "at_400_°C_where_the_cycles_give_no_growth": {"left_on_each_nm2": {"B*": 25, "C2*": 6.7, "C*": 0.86}}}, "r²SCAN+rVV10": {"outcomes": {"50 to 125 °C": "no growth of Mo, with solid MoB2 favoured", "150 to 650 °C": "no growth of Mo, with solid B favoured"}, "°C": [100, 150, 200, 250, 300, 350, 400], "Mo in a cycle": [0, 0, 0, 0, 0, 0, 0], "Mo from the precursor alone, with no sink for its carbon": [0, 0, 0, 0, 0, 0, 0], "Mo from the precursor alone, if its residues can form solids, and its carbon graphite, with no barrier": [0.015, 0, 0.018, 0.13, 2.2, 16, 49], "C left in broken ligands by its first dose": [12, 12, 12, 12, 12, 12, 11], "at_400_°C_where_the_cycles_give_no_growth": {"left_on_each_nm2": {"B*": 25, "C2*": 7.0, "C*": 0.39}}}, "optB88-vdW": {"outcomes": {"50 to 75 °C": "no growth of Mo, with solid MoB2 favoured", "100 °C": "no growth of Mo, with solid B13C2 favoured", "125 to 650 °C": "no growth of Mo, with solid B favoured"}, "°C": [100, 150, 200, 250, 300, 350, 400], "Mo in a cycle": [0, 0, 0, 0, 0, 0, 0], "Mo from the precursor alone, with no sink for its carbon": [0, 0, 0, 0, 0, 0, 0], "Mo from the precursor alone, if its residues can form solids, and its carbon graphite, with no barrier": [0.011, 0, 0.01, 0, 0.0076, 0.042, 0.18], "C left in broken ligands by its first dose": [11, 12, 12, 11, 11, 11, 11], "at_400_°C_where_the_cycles_give_no_growth": {"left_on_each_nm2": {"B*": 24, "C2*": 6.6, "C*": 1.0}}}, "RPBE": {"outcomes": {"50 to 100 °C": "no growth of Mo, with solid MoB2 favoured", "125 to 650 °C": "no growth of Mo, with solid B favoured"}, "°C": [100, 150, 200, 250, 300, 350, 400], "Mo in a cycle": [0, 0, 0, 0, 0, 0, 0], "Mo from the precursor alone, with no sink for its carbon": [0, 0, 0, 0, 0, 0, 0], "Mo from the precursor alone, if its residues can form solids, and its carbon graphite, with no barrier": [0, 0, 0, 0, 0, 0.0073, 0.057], "C left in broken ligands by its first dose": [10, 9.9, 10, 9.6, 9.0, 9.0, 9.2], "at_400_°C_where_the_cycles_give_no_growth": {"left_on_each_nm2": {"B*": 24, "C2*": 5.8, "C*": 0.96}, "most_limiting_step": "The face is still slowly filling with C, of which the doses remove less than they bring."}}, "rev-vdW-DF2, if every adsorbate crowds every other": {"50 to 325 °C": "no growth of Mo, with solid C favoured", "350 to 650 °C": "no growth of Mo, with solid MoB2 favoured"}, "rev-vdW-DF2, if a metal atom can join or leave the film with one halogen, as at a kink": {"50 to 100 °C": "no growth of Mo, with solid MoB2 favoured", "125 °C": "no growth of Mo, with solid B13C2 favoured", "150 to 650 °C": "no growth of Mo, with solid B favoured"}}, "one_simulated_cycle": {"about": "Cycle 100 of rev-vdW-DF2's simulation at 400 °C, on each nm². Only the largest amounts are given.", "doses": [{"dose": "MoCp2Cl2", "gases_given_off_less_taken_up": {}, "left_after_its_purge": {"B*": 25, "C2*": 6.7, "C*": 0.86}}, {"dose": "B2H6", "gases_given_off_less_taken_up": {}, "left_after_its_purge": {"B*": 25, "C2*": 6.7, "C*": 0.86}}]}, "simulated_window_up_to_400_°C": {"rev-vdW-DF2": "none", "r²SCAN+rVV10": "none", "optB88-vdW": "none", "RPBE": "none", "agreement": "No functional has one.", "rev-vdW-DF2, if every adsorbate crowds every other": "none", "rev-vdW-DF2, if the steps whose tops weren't found have no barrier": "none", "rev-vdW-DF2, if a metal atom can join or leave the film with one halogen, as at a kink": "none"}}